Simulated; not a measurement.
{"formula": "CsNaPtP2", "space_group": "Cmcm", "property": "band gap", "method": {"name": "HSE06, without phonons or spin–orbit coupling, but for the values that name the coupling", "program": "dft", "known_error": "In our tests on nine compounds of Pd, Pt or Ir without moments, none an oxide, fluoride or chloride, HSE06 missed the measured gap by 0.3 eV on average, either way."}, "notes": ["The change that spin–orbit coupling makes to the gap is from HSE06 made self-consistent with it.", "Coordinates of k are in the reciprocal axes of the conventional cell."], "structure": {"cell": {"a": 6.648, "b": 12.398, "c": 6.04}, "sites": [["Cs", "4c", 0, 0.4021, 0.25], ["Na", "4c", 0, 0.7911, 0.25], ["Pt", "4a", 0, 0, 0], ["P", "8g", 0.164, 0.1222, 0.25]], "relaxed_in": "r²SCAN+rVV10", "starting_structure": "a calculated one, made by putting other elements into a structure from the Materials Project or the Crystallography Open Database and relaxing it with the learned potential PET-OMat"}, "values": {"band_gap_eV": 0.96, "gap_type": "indirect", "valence_top_at": "zone-boundary point k = (0, 1, 0)", "conduction_bottom_at": "Γ", "least_direct_gap_eV": 1.16, "least_direct_gap_at": "Γ", "band_gap_with_spin_orbit_eV": 0.92, "least_direct_gap_with_spin_orbit_eV": 1.11}, "ground_state": {"method": "r²SCAN+rVV10", "program": "dft", "energy_above_hull_meV_per_atom": 50, "band_gap_eV": 0.56, "band_gap_with_spin_orbit_eV": 0.53, "magnetic_order": "none"}, "run_times": {"this_property": ["HSE06 single point with band energies, 2 runs (10 atoms): 19 s (3×3×3 k-mesh, bands at 1 k-point) and 21 s (64 k-points, bands at 3 k-points) on 16 vCPUs (Intel Xeon).", "HSE06+SOC single point with band energies (10 atoms, 3×3×3 k-mesh, bands at 1 k-point): 80 s on 16 vCPUs (Intel Xeon).", "Together these used 32 vCPU-minutes."]}}